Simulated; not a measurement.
{"formula": "CuC2N3", "space_group": "Cmcm", "property": "band gap under pressure", "method": {"name": "r²SCAN+rVV10, from cells of slightly less and more volume with the shape and atoms relaxed, at 0 K", "program": "dft", "known_error": "In our tests of r²SCAN on nine mostly stiff crystals without moments, the gap's dE/d ln V was on average 1.0 eV from the measured one and its dE/dP 7 meV per GPa, though a soft crystal's error per GPa can be many times that."}, "notes": ["Its molecules, chains or layers are only weakly bound to one another, so the modulus, and any slope per GPa, is rough.", "The remaining notes are on the crystal's structure and ground state.", "The gap in r²SCAN+rVV10 is typically 20 to 30% too narrow, by our tests."], "caution": "Some of these results are doubtful; see the notes after them.", "structure": {"cell": {"a": 3.37, "b": 5.791, "c": 15.611}, "sites": [["Cu", "4a", 0, 0, 0], ["C", "8f", 0, 0.1842, 0.1767], ["N", "4c", 0, 0.2846, 0.25], ["N", "8f", 0, 0.1196, 0.1059]], "relaxed_in": "r²SCAN+rVV10", "starting_structure": "a calculated one from the Materials Cloud three-dimensional crystals database, as copied in the data set Massive Atomic Diversity"}, "values": {"gap_slope_with_pressure_meV_per_GPa": -139, "gap_slope_with_log_volume_eV": 2.59, "least_direct_gap_slope_with_log_volume_eV": 3.1, "hydrostatic_bulk_modulus_GPa": 18.7}, "ground_state": {"method": "r²SCAN+rVV10", "program": "dft", "energy_above_hull_meV_per_atom": 346, "band_gap_eV": 2.29, "magnetic_order": "none"}, "notes_on_the_results": {"notes": ["With 2% less and more volume (steps of 0.02 in ln V), and the shape and atoms relaxed, the pressure changes by +0.40 and −0.35 GPa, which is a bulk modulus of 18.7 GPa. Each 1% of volume changes a by 0.53%, b by 0.38% and c by 0.09%.", "The r²SCAN+rVV10 gap changes by −53 meV when squeezed and by +51 meV when stretched, so dE/d ln V is 2.59 eV and dE/dP is −138.7 meV per GPa.", "The least direct gap changes by −63 meV when squeezed and by +61 meV when stretched, so its dE/d ln V is 3.10 eV and its dE/dP is −166.2 meV per GPa.", "Its elastic constants didn't settle whether the structure is mechanically stable, and these results are for it with its symmetry kept."]}, "run_times": {"this_property": ["r²SCAN+rVV10 relaxation in a fixed cell, 8 runs (12 atoms, 288 k-points): from 15 s (1 step) to 72 s (3 steps) on 16 vCPUs, summing to 4.0 min.", "r²SCAN+rVV10 single point with band energies, 3 runs (12 atoms, 60 k-points): from 10 s (bands at 55 k-points) to 10 s (bands at 56 k-points) on 4 vCPUs (AMD EPYC), summing to 30 s.", "Together these used 67 vCPU-minutes."]}}